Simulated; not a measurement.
{"formula": "Mg4TaNb3N8", "space_group": "R-3m", "property": "relaxed structure and formation energy", "method": {"name": "r²SCAN", "program": "dft", "known_error": "On compounds other than oxides and halides in our tests, it missed measured formation enthalpies by 0.06 eV per atom and volumes by 1.6% on average. Its competing phases and elements may have used any of our builds. Put on one zero, their energies agreed within 0.13 meV per atom in nine of ten, but about one magnetic run in fifty ended in another state."}, "notes": ["A learned potential took the relaxation's first steps, and DFT finished it. No distortion of lower symmetry was looked for, except any that an order of spins or orbitals brings, so the crystal may be unstable against one.", "The values with spin–orbit coupling rest on a further run, with no atom moved. All the others leave it out.", "The hull is built from a list of measured and predicted phases of these elements, in the same method. Most of those were relaxed by a learned potential and then loosely by DFT, which in a few left the potential's cell as it was.", "In our tests the cohesive energies of 22 transition metals missed by 0.4 eV per atom on average, and a compound carries its elements' errors in proportion.", "The states at the Fermi level are averaged over about 0.1 eV.", "A label such as Mg1 counts that element's sites, in the structure's order.", "The formation energy is relative to hcp Mg, bcc Ta, bcc Nb and N₂ molecules.", "Our list of phases has no other structure of this formula, so none was compared."], "values": {"formation_energy_eV_per_atom": -1.237, "energy_above_hull_meV_per_atom": 105, "cohesive_energy_eV_per_atom": 5.76, "band_gap_eV": 0.0, "states_at_fermi_level_per_eV_per_atom": 0.3, "unenhanced_sommerfeld_coefficient_mJ_per_K2_per_mol_of_atoms": 0.71, "density_g_per_cm3": 6.66, "volume_Å3_per_atom": 10.42, "magnetic_order": "none", "formation_energy_with_spin_orbit_eV_per_atom": -1.236, "band_gap_with_spin_orbit_eV": 0.0, "states_at_fermi_level_with_spin_orbit_per_eV_per_atom": 0.3, "dimensions_of_bonding": 3, "is_polar": false, "nearest_neighbours_Å": {"Ta–N": 2.15, "Nb–N": 2.17, "Mg–N": 2.2}, "neighbours": {"Mg1": "6 N at 2.22 Å [MgN₆ octahedron]", "Mg2": "6 N at 2.20 Å [MgN₆ octahedron, angles 87 to 93°]", "Ta": "6 N at 2.15 Å and 6 Nb at 3.05 Å [TaN₆ octahedron]", "Nb": "6 N at 2.17 Å, 2 Ta at 3.05 Å and 4 Nb at 3.05 Å [NbN₆ octahedron]", "N1": "3 Nb at 2.17 Å and 3 Mg at 2.20 Å", "N2": "1 Ta at 2.15 Å, 2 Nb at 2.17 Å and 3 Mg (2 at 2.20 and 1 at 2.22 Å)"}, "shortest_distances_of_other_pairs_Å": {"Mg–Mg": 3.05, "Mg–Ta": 3.13, "Mg–Nb": 3.13}, "lowest_mixture_of_other_formulas": [{"formula": "MgNb2N3", "space_group": "P6_3/mcm", "share_of_atoms": 0.5, "formation_energy_eV_per_atom": -1.381, "structure_is_from": "our own calculations"}, {"formula": "Mg2TaN3", "space_group": "C2/m", "share_of_atoms": 0.375, "formation_energy_eV_per_atom": -1.323, "structure_is_by_analogy": true}, {"formula": "Mg2NbN3", "space_group": "C2/c", "share_of_atoms": 0.125, "formation_energy_eV_per_atom": -1.241, "structure_is_from": "the Materials Project"}], "energy_above_that_mixture_meV_per_atom": 105}, "structure": {"cell": {"a": 6.104, "c": 15.495}, "sites": [["Mg", "3a", 0, 0, 0], ["Mg", "9e", 0.5, 0, 0], ["Ta", "3b", 0, 0, 0.5], ["Nb", "9d", 0.5, 0, 0.5], ["N", "6c", 0, 0, 0.2486], ["N", "18h", 0.1649, 0.8351, 0.5811]], "relaxed_in": "r²SCAN", "before_relaxation": {"source": "a calculated one from the Alexandria database", "space_group": "R-3m", "cell": {"a": 6.144, "c": 15.65}, "sites": [["Mg", "3a", 0, 0, 0], ["Mg", "9e", 0.5, 0, 0], ["Ta", "3b", 0, 0, 0.5], ["Nb", "9d", 0.5, 0, 0.5], ["N", "6c", 0, 0, 0.2492], ["N", "18h", 0.1644, 0.8356, 0.5814]]}}, "notes_on_the_results": {"notes": ["Through its 6 N, Mg1 shares edges with 6 Mg and 6 Nb, and corners with 6 Ta. Through its 6 N, Mg2 shares edges with 6 Mg, 2 Ta and 4 Nb, and corners with 6 Nb. Through its 6 N, Ta shares edges with 6 Mg and 6 Nb, and corners with 6 Mg. Through its 6 N, Nb shares edges with 6 Mg, 2 Ta and 4 Nb, and corners with 6 Mg.", "No lower state came from starting with parallel or opposed spins."]}, "run_times": {"relaxation_and_ground_state": ["The learned potential PET-MAD, first guess at the structure, which DFT may not use (16 atoms): 16 s on 4 vCPUs (AMD EPYC).", "r²SCAN single point, 5 runs (16 atoms): from 9 s (6×6×6 k-mesh, light settings) to 15 s (6×6×6 k-mesh, spin-polarised, light settings) on 4 vCPUs (AMD EPYC), summing to 63 s.", "r²SCAN single point, 6 runs: from 9 s (16 atoms, 6×6×6 k-mesh, spin-polarised, light settings) to 31 s (32 atoms, 108 k-points, spin-polarised, light settings) on 16 vCPUs (AMD EPYC), summing to 1.8 min.", "r²SCAN relaxation, 2 runs (16 atoms): 9 s (6×6×6 k-mesh, 6 steps) and 15 s (11×11×11 k-mesh, 4 steps) on 16 vCPUs (AMD EPYC).", "r²SCAN single point with band energies (16 atoms, 320 k-points, bands at 162 k-points): 9 s on 16 vCPUs (AMD EPYC).", "r²SCAN single point with density of states (16 atoms, 5×5×5 k-mesh, 10×10×10 k-mesh for the density of states): 9 s on 16 vCPUs (AMD EPYC).", "r²SCAN+SOC single point with density of states (16 atoms, 5×5×5 k-mesh, 10×10×10 k-mesh for the density of states): 24 s on 16 vCPUs (AMD EPYC).", "Together these used 51 vCPU-minutes."]}}